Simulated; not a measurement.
{"material": "amorphous SiO₂/largely crystalline HfO₂ with an oxide layer of 50% Sn and 50% Sr", "family": "dipole layers between amorphous silica and largely crystalline hafnia", "design": {"dopant": "Sr", "codopant": "Sn", "share": 50}, "added_cations_1e14_per_cm2": {"Sn": 3.63, "Sr": 3.63}, "method": "Learned potentials made this structure. NEP89 quenched the two films, and PET-MAD relaxed them, and then, with every mass set to 25 u, melted the middle of the stack at 5000 K, held it at 3200 K for 4.5 ps, cooled it to 1400 K in 9 ps and then to 100 K, and relaxed it. r²SCAN at 500 eV (PAW, Γ point, dipole correction) then relaxed it for up to 12 steps, towards 0.12 eV/Å. Atoms tagged 0 stayed where the potentials put them, and those tagged 2 moved as one body. The undoped stacks' and crystalline oxides' values were calculated beforehand in the DFT code, with the same PAW files. A threshold shift is the vacuum step of a blank, which is the same stack with a layer of HfO₂, less this stack's.", "check_against_measurements": "This method missed its check: for six elements, differences between mean shifts were 0.32 V off, where 0.25 was allowed and predicting no change gives 0.44. That supports a large change's direction, and not its size. The other quantities are unchecked. No measured shift was compared for Sn. Measured with Sr alone, in other stacks: the most negative of five caps of unknown dose (Kirsch et al., Applied Physics Letters, 2008), whose shifts were 0.25 to 0.6 V in size (Sivasubramani et al., VLSI Symposium 2007).", "limits": "There is no silicon channel, gate metal or fixed charge, and the layer was put at the interface by hand. The potentials have no explicit long-range electrostatics. PET-MAD's energies favour large dipoles more than r²SCAN's do, so it probably exaggerates differences between layers. The slab's free faces can set its gap. The melt's height is fixed by an assumed volume for each oxide, which the added thickness mostly repeats.", "note": "This is one small glass. Its step scatters from glass to glass by 0.6 to 1.2 V, depending on the layer, so only the mean of many is a prediction. A state's shares are as the DFT code divides it among the atoms, and another division would give other shares.", "zero_of_the_shifts": "The blank only adds HfO₂ to HfO₂, which should shift nothing, yet its vacuum step lies 0.26 ± 0.05 V from that of the stack with no layer, for an unknown cause. So the zero of these shifts is unsure by about that much, and those from the blank were mostly more negative than the measured ones.", "threshold_shift_of_all_cells_V": {"mean": -0.624, "standard_error": 0.077, "cells": 123, "mean_from_the_stack_with_no_layer": -0.378}, "r2SCAN": {"vacuum_step_hafnia_less_silica_eV": -1.031, "slab_gap_eV": 3.696, "highest_filled_state_shares": {"Si": 0.0, "O": 0.95, "Hf": 0.04, "Sr": 0.0, "Sn": 0.01}, "lowest_empty_state_shares": {"Si": 0.06, "O": 0.59, "Hf": 0.04, "Sr": 0.04, "Sn": 0.26}, "threshold_shift_V": -0.835, "largest_force_left_eV_per_angstrom": 0.09, "dopants": {"Sn": {"effective_coordination_number": 5.06, "oxygen_bond_angstrom": 2.03, "share_of_its_oxygens_on_Si": 0.47, "share_of_its_oxygens_on_Hf": 0.47}, "Sr": {"effective_coordination_number": 4.68, "oxygen_bond_angstrom": 2.504, "share_of_its_oxygens_on_Si": 0.71, "share_of_its_oxygens_on_Hf": 0.47}}, "Si_O_Si_bridges": 38, "oxygens_on_one_Si": 20, "O_O_bonds": 0}, "structure_from_the_learned_potentials": {"cell_angstrom": [10.5, 10.5, 29.0], "elements": "Si O O O O Si O Si O O O O O O O O Si O O O O Si Si O Si Si Si Si O O O O O O O O O Si O O O Si Si O O O Si O Si Si Si Si O O Si O O O O O O O Si Si O O Si Si O Si O O O O O O O Hf O O O O O O Hf Hf Hf Hf Hf Hf Hf O O Hf Hf Hf Hf Hf Hf Hf Hf Hf Hf O O O O O Hf O O O Hf O O Hf O O O O O O O O O O O O O Hf O O Hf O O O O O Hf O O O O O O O O Sr O Sr Sn Sr Sn O Sn O Sr O O Sn O O O O", "tags": "00000110011001011111111110001000100000011011111001110100100101001111111022111212111212111222212111111221221221112122111222122212221122221112211211111111111111111111", "positions_angstrom": [[9.438, 1.567, 7.201], [3.667, 6.087, 7.36], [10.252, 8.343, 5.58], [7.912, 2.169, 7.353], [0.241, 3.894, 8.482], [9.509, 8.216, 12.374], [5.564, 6.784, 16.47], [0.986, 3.529, 7.108], [6.335, 0.138, 7.115], [7.043, 6.025, 11.275], [2.383, 8.991, 11.841], [3.45, 8.221, 8.883], [4.907, 9.695, 5.223], [1.85, 2.422, 9.973], [9.073, 8.654, 8.079], [4.261, 3.072, 10.835], [1.032, 6.034, 12.119], [9.756, 10.356, 15.626], [0.819, 5.633, 10.535], [1.602, 0.32, 13.725], [0.563, 0.611, 11.241], [6.12, 7.158, 10.56], [2.27, 1.379, 18.07], [0.398, 7.446, 12.621], [10.212, 5.007, 9.541], [6.342, 1.71, 7.47], [2.511, 9.424, 8.293], [1.383, 8.343, 5.783], [3.163, 0.948, 11.735], [2.467, 2.821, 7.231], [5.47, 8.047, 7.163], [5.261, 2.635, 6.654], [6.878, 5.196, 14.854], [9.355, 0.16, 6.42], [1.267, 4.969, 6.434], [10.402, 2.577, 6.345], [9.43, 6.233, 8.82], [3.481, 10.419, 5.635], [10.253, 1.352, 8.594], [1.819, 10.34, 9.338], [5.212, 6.453, 9.408], [2.72, 5.62, 6.113], [5.374, 5.747, 15.208], [9.087, 4.236, 10.435], [5.701, 1.737, 8.945], [5.277, 8.059, 11.61], [2.834, 2.502, 11.305], [7.583, 8.795, 5.835], [6.082, 9.27, 6.3], [5.7, 2.457, 10.382], [1.896, 10.47, 12.173], [8.808, 7.704, 9.338], [2.229, 6.995, 5.35], [7.67, 0.548, 14.17], [9.071, 9.065, 6.491], [2.196, 9.582, 5.065], [2.027, 3.2, 12.491], [1.453, 8.596, 7.389], [3.56, 4.339, 5.447], [7.223, 7.935, 9.643], [3.37, 10.364, 7.275], [9.452, 8.261, 10.726], [4.518, 7.212, 8.172], [3.714, 2.834, 6.134], [9.528, 9.744, 12.957], [7.887, 3.959, 12.613], [9.275, 0.36, 14.18], [7.617, 4.545, 11.139], [6.422, 1.484, 11.408], [0.951, 1.114, 9.706], [4.863, 1.325, 14.754], [3.457, 1.497, 5.204], [0.316, 9.746, 21.909], [3.82, 1.972, 22.117], [0.675, 7.087, 17.488], [4.602, 4.368, 15.616], [7.166, 4.082, 18.573], [7.319, 0.5, 23.498], [5.61, 8.493, 20.338], [7.315, 9.746, 21.91], [9.204, 6.641, 15.528], [3.725, 5.305, 18.064], [9.026, 3.232, 20.287], [5.567, 6.907, 23.928], [7.47, 5.456, 19.851], [3.818, 0.498, 23.496], [5.037, 6.958, 18.408], [7.483, 9.236, 19.611], [0.611, 10.477, 19.985], [2.067, 8.337, 22.393], [9.068, 3.09, 22.413], [9.066, 4.464, 23.882], [2.069, 1.65, 23.933], [4.308, 9.956, 19.756], [5.568, 8.337, 22.393], [8.645, 5.45, 13.97], [7.412, 2.202, 19.393], [9.382, 0.358, 17.525], [0.81, 3.304, 14.106], [0.407, 7.414, 19.368], [3.927, 4.173, 19.791], [7.317, 5.756, 23.508], [3.817, 5.757, 23.507], [2.6, 6.143, 12.402], [9.067, 6.906, 23.928], [5.566, 9.711, 23.86], [8.363, 7.373, 13.141], [2.065, 4.464, 23.882], [5.568, 3.089, 22.414], [9.93, 1.802, 13.725], [3.917, 9.252, 14.23], [2.105, 3.287, 20.34], [0.317, 5.756, 23.506], [2.649, 0.315, 16.927], [3.815, 4.497, 21.928], [0.318, 0.5, 23.496], [5.49, 2.981, 20.264], [9.481, 5.818, 19.537], [2.598, 0.645, 19.533], [0.316, 4.498, 21.927], [5.567, 4.465, 23.882], [7.318, 4.499, 21.927], [1.8, 8.719, 20.295], [0.318, 1.975, 22.118], [9.07, 9.709, 23.861], [2.066, 6.906, 23.926], [0.642, 1.512, 18.339], [3.818, 7.22, 22.111], [0.316, 7.22, 22.11], [9.068, 8.336, 22.393], [9.166, 8.363, 20.327], [5.325, 5.699, 20.013], [2.069, 3.089, 22.413], [9.068, 1.649, 23.935], [7.317, 7.22, 22.11], [7.319, 1.974, 22.119], [1.666, 5.057, 15.257], [3.257, 2.705, 18.03], [0.412, 4.305, 19.718], [5.57, 1.649, 23.935], [2.068, 9.712, 23.861], [1.593, 5.881, 19.9], [7.087, 7.18, 18.786], [3.813, 9.745, 21.908], [0.144, 9.451, 18.445], [0.081, 4.985, 12.972], [2.147, 2.504, 15.409], [5.654, 10.419, 12.926], [6.642, 3.751, 10.159], [7.526, 8.262, 15.725], [0.086, 5.574, 16.426], [6.683, 2.655, 15.485], [3.114, 0.556, 15.024], [8.886, 0.523, 19.7], [3.631, 7.756, 12.903], [4.847, 6.579, 13.958], [8.776, 1.777, 11.586], [7.984, 1.814, 17.51], [4.118, 8.698, 18.3], [2.858, 4.11, 16.584], [0.868, 4.206, 17.707], [6.062, 0.419, 19.453], [7.906, 9.513, 17.683], [9.646, 4.089, 15.205]]}, "structure_after_r2SCAN": {"cell_angstrom": [10.5, 10.5, 29.0], "elements": "Si O O O O Si O Si O O O O O O O O Si O O O O Si Si O Si Si Si Si O O O O O O O O O Si O O O Si Si O O O Si O Si Si Si Si O O Si O O O O O O O Si Si O O Si Si O Si O O O O O O O Hf O O O O O O Hf Hf Hf Hf Hf Hf Hf O O Hf Hf Hf Hf Hf Hf Hf Hf Hf Hf O O O O O Hf O O O Hf O O Hf O O O O O O O O O O O O O Hf O O Hf O O O O O Hf O O O O O O O O Sr O Sr Sn Sr Sn O Sn O Sr O O Sn O O O O", "tags": "00000110011001011111111110001000100000011011111001110100100101001111111022111212111212111222212111111221221221112122111222122212221122221112211211111111111111111111", "positions_angstrom": [[9.438, 1.567, 7.201], [3.667, 6.087, 7.36], [10.252, 8.343, 5.58], [7.912, 2.169, 7.353], [0.241, 3.894, 8.482], [9.531, 8.028, 12.41], [5.566, 6.39, 16.53], [0.986, 3.529, 7.108], [6.335, 0.138, 7.115], [7.08, 5.948, 11.224], [2.446, 8.833, 11.807], [3.45, 8.221, 8.883], [4.907, 9.695, 5.223], [1.807, 2.373, 10.024], [9.073, 8.654, 8.079], [4.256, 2.976, 10.839], [1.046, 5.872, 12.159], [9.72, 10.065, 15.613], [0.808, 5.554, 10.565], [1.652, 0.106, 13.695], [0.556, 0.486, 11.25], [6.145, 7.085, 10.546], [2.307, 0.908, 18.116], [0.442, 7.3, 12.656], [10.199, 4.99, 9.54], [6.342, 1.71, 7.47], [2.511, 9.424, 8.293], [1.383, 8.343, 5.783], [3.164, 0.813, 11.684], [2.467, 2.821, 7.231], [5.47, 8.047, 7.163], [5.261, 2.635, 6.654], [6.879, 4.925, 14.845], [9.355, 0.16, 6.42], [1.267, 4.969, 6.434], [10.402, 2.577, 6.345], [9.43, 6.233, 8.82], [3.481, 10.419, 5.635], [10.253, 1.352, 8.594], [1.809, 10.327, 9.332], [5.221, 6.425, 9.386], [2.72, 5.62, 6.113], [5.36, 5.434, 15.208], [9.082, 4.184, 10.398], [5.689, 1.689, 8.936], [5.308, 7.923, 11.65], [2.844, 2.382, 11.312], [7.583, 8.795, 5.835], [6.082, 9.27, 6.3], [5.694, 2.372, 10.386], [1.922, 10.304, 12.132], [8.811, 7.686, 9.339], [2.229, 6.995, 5.35], [7.684, 0.459, 14.136], [9.071, 9.065, 6.491], [2.196, 9.582, 5.065], [2.091, 3.049, 12.543], [1.453, 8.596, 7.389], [3.56, 4.339, 5.447], [7.225, 7.918, 9.649], [3.37, 10.364, 7.275], [9.45, 8.131, 10.767], [4.518, 7.212, 8.172], [3.714, 2.834, 6.134], [9.493, 9.556, 12.969], [7.907, 3.842, 12.572], [9.27, 0.164, 14.195], [7.631, 4.458, 11.114], [6.402, 1.381, 11.404], [0.916, 1.068, 9.732], [4.884, 1.049, 14.86], [3.457, 1.497, 5.204], [0.391, 9.144, 21.929], [3.895, 1.37, 22.137], [0.84, 6.603, 17.541], [4.586, 4.052, 15.595], [7.212, 3.507, 18.579], [7.394, -0.102, 23.518], [5.665, 7.899, 20.343], [7.39, 9.144, 21.93], [9.215, 6.316, 15.638], [3.8, 4.812, 18.13], [9.09, 2.665, 20.308], [5.642, 6.305, 23.948], [7.541, 4.87, 19.868], [3.893, -0.104, 23.516], [5.106, 6.456, 18.489], [7.563, 8.651, 19.631], [0.692, 9.927, 20.026], [2.142, 7.735, 22.413], [9.143, 2.488, 22.433], [9.141, 3.862, 23.902], [2.144, 1.048, 23.953], [4.373, 9.409, 19.801], [5.642, 7.735, 22.413], [8.682, 5.192, 14.013], [7.467, 1.613, 19.442], [9.443, -0.172, 17.57], [0.872, 3.061, 14.13], [0.497, 6.853, 19.416], [4.002, 3.614, 19.82], [7.392, 5.154, 23.528], [3.892, 5.155, 23.527], [2.621, 5.962, 12.426], [9.142, 6.304, 23.948], [5.641, 9.109, 23.88], [8.432, 7.125, 13.195], [2.14, 3.862, 23.902], [5.643, 2.487, 22.434], [9.994, 1.571, 13.752], [3.954, 9.024, 14.234], [2.175, 2.714, 20.36], [0.392, 5.154, 23.526], [2.6, -0.103, 16.902], [3.89, 3.895, 21.948], [0.393, -0.102, 23.516], [5.549, 2.393, 20.284], [9.557, 5.244, 19.508], [2.682, 0.101, 19.523], [0.391, 3.896, 21.946], [5.642, 3.863, 23.902], [7.393, 3.897, 21.947], [1.889, 8.162, 20.321], [0.392, 1.373, 22.138], [9.145, 9.107, 23.881], [2.141, 6.304, 23.946], [0.682, 1.032, 18.439], [3.892, 6.618, 22.131], [0.391, 6.618, 22.13], [9.142, 7.734, 22.413], [9.243, 7.784, 20.349], [5.421, 5.12, 20.055], [2.144, 2.487, 22.433], [9.143, 1.047, 23.955], [7.392, 6.618, 22.13], [7.394, 1.372, 22.139], [1.684, 4.717, 15.318], [3.297, 2.233, 18.039], [0.472, 3.723, 19.732], [5.645, 1.047, 23.955], [2.143, 9.11, 23.881], [1.649, 5.304, 19.954], [7.166, 6.605, 18.821], [3.888, 9.143, 21.928], [0.22, 8.934, 18.484], [0.12, 4.8, 13.01], [2.178, 2.181, 15.414], [5.65, 10.301, 12.925], [6.635, 3.664, 10.163], [7.442, 7.877, 15.699], [0.089, 5.176, 16.491], [6.707, 2.366, 15.671], [3.126, 0.271, 15.043], [8.938, -0.042, 19.733], [3.665, 7.561, 12.91], [4.852, 6.353, 14.004], [8.742, 1.642, 11.669], [8.009, 1.24, 17.562], [4.165, 8.192, 18.335], [2.88, 3.725, 16.633], [0.91, 3.74, 17.703], [6.145, -0.168, 19.489], [8.01, 8.944, 17.706], [9.649, 3.788, 15.216]]}, "run_times": ["melt and quench of 2 cells with the learned potential PET-MAD, 64 runs (164 atoms): 2,154 to 6,388 s each on 4 vCPUs (AMD EPYC, Intel Xeon).", "r²SCAN relaxation, 127 runs (164 atoms): 113 to 1,072 s each on 16 vCPUs (AMD EPYC, Intel Xeon).", "HSE06 single point, 3 runs (164 atoms): 432 to 1,224 s each on 16 vCPUs (AMD EPYC, Intel Xeon)."]}